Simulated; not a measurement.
{"formula": "Bi2S3", "space_group": "Pnma", "property": "how the gap and the moments change with volume and pressure", "method": {"name": "a calculation under pressure, starting from the crystal as relaxed in r²SCAN+D4", "program": "our DFT code", "run_in": "r²SCAN+D4", "as_run": ["Our DFT code calculated the response to pressure, in r²SCAN+D4."], "in_general": "The crystal is held at 2% less and more volume, or 1% if its gap is narrow, with its shape and atoms relaxed, in the ground state's own method and magnetic order. The gap is that method's own, and not a hybrid's. No slope counts where the two sides differ widely, as when another band edge or spin state takes over. Our DFT code or VASP gives each cell's forces, stress, moments and levels. Our DFT code relaxes the atoms, and our own scripts do so for VASP, whose stress they correct for its cutoff. They also choose the cells and take differences."}, "notes": ["Our DFT code calculated the response to pressure, in r²SCAN+D4.", "These calculations were built for searches that have targets. A number that is said to meet or count for no target, or not to be judged, is one that we don't rely on."], "caution": "Some of these results are doubtful; see the notes after them.", "structure": {"cell": {"a": 11.425, "b": 3.989, "c": 11.1}, "sites": [["Bi", "4c", 0.0151, 0.25, 0.1741], ["Bi", "4c", 0.3407, 0.25, 0.9671], ["S", "4c", 0.0487, 0.25, 0.6285], ["S", "4c", 0.2131, 0.25, 0.3074], ["S", "4c", 0.3785, 0.25, 0.5571]], "relaxed_in": "r²SCAN+D4", "starting_structure": "a measured one from the Crystallography Open Database"}, "values": {"gap's_slope_with_the_logarithm_of_the_volume_in_eV": null, "gap's_slope_with_pressure_in_meV_per_GPa": null, "least_direct_gap's_slope_with_the_logarithm_of_the_volume_in_eV": null, "growth_of_the_moments_for_1%_more_volume_in_%": null, "bulk_modulus_under_hydrostatic_pressure_in_GPa": 31}, "notes_on_the_results": {"notes": ["Under pressure: with 2% less and more volume (steps of 0.02 in ln V), and the shape and atoms relaxed, the pressure changes by +0.68 and −0.56 GPa, which is a bulk modulus of 30.9 GPa. Each 1% of volume changes a by 0.62%, b by 0.12% and c by 0.26%.", "The r²SCAN+D4 gap changes by −59 meV when squeezed and by +31 meV when stretched. Those make no single slope, as the bottom of the conduction bands moves to another k-point when squeezed. The squeezed side alone gives a dE/d ln V of 2.94 eV and the stretched side 1.53, and neither counts for a target.", "The least direct gap changes by −35 meV when squeezed and by +18 meV when stretched. Those make no single slope. The squeezed side alone gives a dE/d ln V of 1.73 eV and the stretched side 0.91, and neither counts for a target."]}, "run_times": {"this_calculation": ["Our DFT code, r²SCAN+D4 relaxation in a fixed cell, 8 runs (20 atoms, 84 k-points): from 30 s (3 steps) to 1.9 min (4 steps) on 16 vCPUs (Intel Xeon), summing to 7.6 min.", "Our DFT code, r²SCAN+D4 single point with band energies, 3 runs (20 atoms, 20 k-points): from 21 s to 33 s (both of those: bands at 27 k-points) on 16 vCPUs (Intel Xeon), summing to 78 s.", "Together these used 2.4 vCPU-hours."]}}